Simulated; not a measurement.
{"formula": "Na3NpCl6", "space_group": "R-3", "property": "orbital make-up of the electronic states", "method": {"name": "r²SCAN+U (U = 1 eV on Np), with Löwdin's projections of the states", "program": "dft", "known_error": "We haven't tested it with a U on an f shell, and without a U another choice of orbitals often changes a share by 10 to 60% of itself, and typically moves a centre by 0.1 eV, or by 0.3 for an early metal's d and 0.7 for a metal's p."}, "notes": ["The DFT code projects the states on free atoms' orbitals, made orthogonal by Löwdin's method, and our own script averages over energy, so counts and shares are approximate.", "A shell's centre is the mean energy of the middle 80% of its filled states, over all its element's atoms, and its marks are the means around their 10% and 90% points. Its count includes its share of the bonds, so a formally empty shell has one too.", "Energies are from the valence-band top, and states are counted down to −12 eV, or −17 for Np 6d and Cl 3p. A shell may have gaps between its marks, so its centre is a mean and needn't be a level. Weight in a distant band can pull a mark far out, and the centre too.", "The U lowers the filled states of the shell that it acts on and raises the empty ones, so these figures depend on its size.", "In reality the 5f states of Np are much changed by spin–orbit coupling and by correlation, which are left out, so their figures are only a rough guide.", "The shares of the highest filled and the lowest empty state are means over any states that are degenerate with them. Those within 0.3 eV can differ, since a flatter band nearby can outweigh that state.", "The rest of the states lies in shells that aren't named, such as most elements' outer s, or in no orbital, as between the atoms. Most metals' empty p shells aren't projected on, so their neighbours' counts and shares take in part of that weight.", "The d shell of Np is wide enough to take in part of the neighbours' states, so its weight in the filled states can be too high.", "The remaining notes are on the crystal's structure and ground state.", "The ground state's moments on neptunium are the spins alone, without the orbital moments that spin–orbit coupling brings. The real moments on neptunium, and their order, may be quite different, or they may vanish.", "r²SCAN+U can choose the wrong magnetic order, or give one to a crystal that really has none."], "caution": "The crystal's structure or ground state is in some doubt; see the notes after the results.", "structure": {"cell": {"a": 6.989, "c": 19.768}, "sites": [["Na", "3a", 0, 0, 0], ["Na", "6c", 0, 0, 0.3096], ["Np", "3b", 0, 0, 0.5], ["Cl", "18f", 0.0176, 0.3131, 0.5889]], "relaxed_in": "r²SCAN+U (U = 1 eV on Np)", "starting_structure": "a calculated one from the Alexandria database"}, "values": {"filled_shells": {"Np 6d": {"electrons_per_atom": 1.6, "centre_eV": null, "lower_mark_eV": null, "upper_mark_eV": -3.1}, "Np 5f": {"electrons_per_atom": 4.2, "centre_eV": -0.28, "lower_mark_eV": -1.9, "upper_mark_eV": -0.1}, "Cl 3p": {"electrons_per_atom": 5.6, "centre_eV": -3.07, "lower_mark_eV": -4.0, "upper_mark_eV": -2.4}}, "shares_within_0.3_eV_of_the_valence_band_top_percent": {"Np 5f": 91, "Cl 3p": 8, "the rest": 1}, "shares_within_0.3_eV_of_the_conduction_band_bottom_percent": {"Np 5f": 95, "Cl 3p": 3, "the rest": 2}, "shares_of_the_highest_filled_state_percent": {"Np 5f": 86, "Cl 3p": 13, "the rest": 1}, "shares_of_the_lowest_empty_state_percent": {"Np 5f": 99, "Cl 3p": 1, "the rest": 1}, "other_spins_edge_below_the_valence_band_top_eV": 2.3, "other_spins_edge_above_the_conduction_band_bottom_eV": 0.8, "top_and_bottom_have_opposite_spins": false}, "ground_state": {"method": "r²SCAN+U", "program": "dft", "energy_above_hull_meV_per_atom": 39, "magnetic_order": "ferromagnetic", "kind_of_order_is_decided_in_this_method": false}, "notes_on_the_results": {"notes": ["Part of Np 6d lies far down, among the s bands, which pull its lower mark down to −15.3 eV, and can pull its centre too, which comes out at −5.69 eV, so neither is given as a value.", "The remaining notes are on the crystal's structure and ground state.", "The magnetic order is undecided, since the lowest states are too close to rank with confidence.", "The electrons with a U may settle in several states, and this is the lowest that a search found in this cell."]}, "run_times": {"this_property": ["r²SCAN+U single point with density of states (10 atoms, 5×5×5 k-mesh, 10×10×10 k-mesh for the density of states, spin-polarised): 49 s on 16 vCPUs (Intel Xeon)."]}}